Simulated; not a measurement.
{"step": "cyclo[C(CH2CH3)(Si)CHCHCHCH]* → (EtCp)* + Si*", "abbreviations": {"EtCp": "ethylcyclopentadienyl, C7H9"}, "face": "IrSi(011)", "about": "Part of a network of reactions for the thermal atomic layer deposition of IrSi on itself. The slab was cut from the crystal at rev-vdW-DF2's lattice (a = 5.556, b = 3.295, c = 6.265 Å), and is 7.4 Å thick, with its lowest 50% of atoms held and Si outermost. In rev-vdW-DF2 it had the lowest surface energy, by only 1 to 3%, of 38 endings of 9 low-index faces that aren't polar, each in its smallest cell, at chemical potentials midway between those of the film's equilibria with its two neighbouring solids. In rev-vdW-DF2's tests of this slab with Cl, CO and an adatom, a finer k-mesh than the energies' moved an energy of adsorption by up to 0.03 eV (1.6%), and more held layers by 0.07 eV (4.1%), where the percentages are of those energies' mean size.", "method": "Plane-wave PAW DFT in our DFT code. rev-vdW-DF2 made the structures and vibrations, from starts that learned potentials proposed, and r²SCAN+rVV10, optB88-vdW and RPBE are single points on those structures. optB88-vdW is close kin to rev-vdW-DF2, so their agreement shows little, and RPBE has no dispersion, so it binds large fragments too weakly. A star marks what is adsorbed. Each fragment is alone in its cell on a clean face, where a film that grows is crowded and rough. Energies are electronic, with no zero-point energy unless they say so. The slab is Ir48Si48, with its lowest 48 atoms held, in a cell of 1.57 nm² by 27.5 Å, with a dipole correction. Its k-mesh is 2×2 shifted for structures and 2×2 shifted for energies, which are extrapolated from a Gaussian smearing of 0.2 eV. Each energy had a search for lower electronic states. rev-vdW-DF2's also tested for a magnet, and the other methods have spin only where it found one. Wavenumbers are with the slab held still, so by the reduced mass the stretch of a bond to one of its atoms is too low, by up to about half where that atom is much the lighter. Reactants and products are each at their lowest found, and apart, from runs that aren't among those timed here. Atoms count as bonded within 1.22 times the sum of their covalent radii plus 0.1 Å, and hollows of different stacking aren't told apart.", "search": "The learned potential PET-MAD began 18 scans and 40 guesses with the bonds half made, and refined the lowest, which it also tried at 24 other places. Another learned potential climbed from 32 copies of the lowest tops. DFT tried 3 of the lowest paths, and a lower one may exist. Moves between sites and conformers are taken to be faster than the step. One calculator jumped between all these structures, which is the likely cause of any warning on its trajectory's energy.", "known_errors": ["Against 15 barriers of small molecules on Ru, Rh, Ir and NiAl, derived from measurements (three are those of functionals that match molecular beams, one of them RPBE), the mean absolute error was 0.41 eV (46% of the mean size) in rev-vdW-DF2, 0.50 (55%) in r²SCAN+rVV10, 0.35 (39%) in optB88-vdW and 0.16 (18%) in RPBE. On average rev-vdW-DF2 put the 7 from the gas 0.56 eV (77%) too low, the 5 splittings on the surface 0.29 eV (31%) too low and the 3 recombinations 0.28 eV (22%) too high. In rev-vdW-DF2, 29 differences between them of over 0.2 eV (0.87 on average) were 58% off, and 86% had the right sign. So rev-vdW-DF2 missed our pass mark (0.2 eV and 25%, with differences under 50% off and 85% right in sign). RPBE met it. Trends between faces are barely tested. No measured case had a halogen, a precursor or a large ligand, or was on Mo or a silicide.", "A random 162 steps were searched again on PET-MAD alone, about three times as hard and from another seed. In rev-vdW-DF2 its top was over 0.1 eV lower (about 14% of a typical barrier) in 24, and that much higher in 11. Only 10 of the lower ones were converged saddles that lead to the products, and those were at most 0.5 eV lower.", "As a test of the program alone, VASP made r²SCAN+rVV10 single points on the same structures for 1099 steps of smaller fragments without spin. Its barriers differed from our DFT code's by a mean 0.004 eV (0.6% of their mean size), and by at most 0.03."], "outcome": "The top is a saddle that was converged on DFT's forces, with a negative curvature along its mode. DFT relaxations from its two sides gave the structures before and after it. Those could stop at 0.05 eV/Å, so either may be a shelf and no true minimum.", "top_above_the_reactants_eV": {"rev-vdW-DF2": 0.47, "r²SCAN+rVV10": 0.47, "optB88-vdW": 0.61, "RPBE": 0.61, "range": "0.14 eV, 26% of their mean size (0.14 eV without RPBE)"}, "reaction_energy_eV": {"rev-vdW-DF2": -0.11, "r²SCAN+rVV10": -0.22, "optB88-vdW": -0.07, "RPBE": -0.13, "range": "0.15 eV, 113% of their mean size (0.15 eV without RPBE)", "signs": "agree"}, "rates": {"about": "By transition-state theory, at kT/h over the highest in free energy of the top and the two sides, with no tunnelling, diffusion or count of equivalent paths. Where two fragments meet, a constant is per site, and is to be multiplied by both coverages. The adsorbate's atoms vibrate harmonically on a rigid slab, with imaginary modes and those under 50 cm⁻¹ raised to that, which understates the entropy of what is loosely bound.", "°C": [200, 300, 400], "forward": {"rev-vdW-DF2_zero_point_change_to_the_top_eV": -0.05, "rev-vdW-DF2_prefactor_over_the_top_at_300_°C_per_s": "8.7e+12", "log10_rate_constant_per_s": {"rev-vdW-DF2": [8.4, 9.3, 9.9], "r²SCAN+rVV10": [8.4, 9.2, 9.8], "optB88-vdW": [6.9, 8.0, 8.8], "RPBE": [6.9, 8.0, 8.8], "range": [1.5, 1.3, 1.1], "range_without_RPBE": [1.5, 1.3, 1.1]}}, "backward": {"rev-vdW-DF2_zero_point_change_to_the_top_eV": -0.03, "rev-vdW-DF2_prefactor_over_the_top_at_300_°C_per_s": "2.6e+12", "log10_rate_constant_per_s": {"rev-vdW-DF2": [6.5, 7.6, 8.3], "r²SCAN+rVV10": [5.2, 6.5, 7.4], "optB88-vdW": [5.5, 6.7, 7.6], "RPBE": [4.8, 6.1, 7.1], "range": [1.7, 1.5, 1.2], "range_without_RPBE": [1.3, 1.1, 0.9]}}}, "in_rev-vdW-DF2": {"apart": {"cyclo[C(CH2CH3)(Si)CHCHCHCH]*": "Si to 3 Ir and 2 Si; C to 1 Si (×2)", "(EtCp)*": "C to 1 Si (×2); C to 1 Ir", "Si*": "Si to 3 Ir and 2 Si"}, "along_the_path": {"before": {"eV_against_the_top_on_the_structures_mesh": -0.49, "parting_C8–Si9_Å": 1.98, "bonded": "Si to 3 Ir and 2 Si; C to 1 Si (×2)"}, "top": {"eV_against_the_top_on_the_structures_mesh": 0.0, "parting_C8–Si9_Å": 2.78, "bonded": "Si to 3 Ir and 2 Si; C to 1 Si (×2); C to 1 Ir (×2)"}, "after": {"eV_against_the_top_on_the_structures_mesh": -0.38, "parting_C8–Si9_Å": 3.7, "bonded": "Si to 3 Ir and 2 Si; C to 1 Si; C to 1 Ir"}}, "at_the_top": {"bonds_to_the_slab_Å": {"Si9–Ir(s)": [2.37, 2.56, 2.58], "Si9–Si(s)": [2.67, 2.87], "C10–Si(s)": [2.0], "C12–Ir(s)": [2.33], "C14–Ir(s)": [2.49], "C16–Si(s)": [2.09]}, "own_bonds_Å": {"C1–C5": 1.53, "C5–C8": 1.5, "C8–C10": 1.48, "C10–C12": 1.52, "C12–C14": 1.41, "C8–C16": 1.46, "C14–C16": 1.49}, "bader_charge_e": -0.1, "bader_charges_e": {"C1": 0.03, "C5": 0.07, "C8": -0.05, "Si9": 0.69, "C10": -0.5, "C12": -0.1, "C14": -0.1, "C16": -0.41}, "work_function_eV": {"clean": 4.95, "with_it": 4.22}, "d_band_centre_of_the_bonded_atoms_when_clean_eV": -2.13, "largest_move_of_a_slab_atom_Å": 0.22, "wavenumbers_cm-1": "138i 74 81 124 146 170 207 211 232 262 273 331 349 411 550 585 640 755 762 764 789 839 885 909 910 944 953 1025 1038 1054 1106 1180 1211 1231 1278 1320 1333 1364 1385 1410 1442 1445 2838 2930 2968 2997 3007 3019 3047 3087 3108", "structure_Å": "C1 0.00 0.00 3.92; H2 -0.29 0.46 4.88; H3 -0.50 0.55 3.11; H4 -0.38 -1.03 3.91; C5 1.52 0.05 3.75; H6 1.98 -0.47 4.62; H7 1.88 1.09 3.79; C8 2.07 -0.64 2.53; Si9 0.99 1.31 0.86; C10 3.44 -0.41 2.05; H11 4.09 0.19 2.70; C12 3.95 -1.78 1.62; H13 5.00 -2.04 1.63; C14 2.89 -2.70 1.75; H15 3.00 -3.79 1.75; C16 1.65 -1.98 2.16; H17 0.91 -2.50 2.78; Si(s) 0.68 2.18 -1.65; Ir(s) 1.32 -0.15 -0.98; Ir(s) 2.82 2.48 -0.49; Ir(s) -1.19 1.01 -0.49; Si(s) 3.58 0.28 0.17; Ir(s) 3.37 -2.07 -0.62; Si(s) 1.03 -2.24 0.18"}}, "run_times": ["a search for a fragment's poses with the learned potential PET-MAD (113 atoms): 1,031 s on 16 vCPUs (AMD EPYC).", "a search for a step's saddles with the learned potential PET-MAD (113 atoms): 1,218 s on 16 vCPUs (AMD EPYC).", "rev-vdW-DF2 search for a saddle and its ends in our DFT code, with the learned potential PET-MAD choosing the steps (113 atoms): 1,120 s on 16 vCPUs (AMD EPYC).", "rev-vdW-DF2 relaxation of a slab in our DFT code (96 atoms): 55 s on 16 vCPUs (AMD EPYC).", "rev-vdW-DF2 single point on a slab in our DFT code, with a search for lower electronic states, 3 runs (96 to 113 atoms): 26 to 791 s each on 16 vCPUs (AMD EPYC, Intel Xeon).", "r²SCAN+rVV10 single point on a slab in our DFT code, with a search for lower electronic states, 2 runs (96 to 113 atoms): 161 to 547 s each on 16 vCPUs (AMD EPYC, Intel Xeon).", "optB88-vdW single point on a slab in our DFT code, with a search for lower electronic states, 2 runs (96 to 113 atoms): 31 to 67 s each on 16 vCPUs (AMD EPYC).", "RPBE single point on a slab in our DFT code, with a search for lower electronic states, 2 runs (96 to 113 atoms): 26 to 37 s each on 16 vCPUs (AMD EPYC).", "searches for saddles and their ends with a learned potential, and not DFT (113 atoms): 27 s on one shared H100.", "rev-vdW-DF2 force constants of an adsorbate by finite differences in our DFT code, 3 runs (113 atoms): 720 to 1,019 s each on 16 vCPUs (AMD EPYC)."]}